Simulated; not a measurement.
{"reaction": "LaCp2(OtBu) → LaCp2 + OtBu", "what": "Loss of OtBu from (tert-butoxo)bis(cyclopentadienyl)lanthanum as a radical, in the gas", "ligands": {"Cp": "cyclopentadienyl", "OtBu": "tert-butoxo"}, "about": "Each species is calculated as one uncharged molecule in vacuum, in its lowest form found, whatever its form in a real solid, liquid or vapour. Molecules are chosen to fill series, and some have never been made.", "series": ["Loss of OtBu from MCp2(OtBu) as a radical, in the gas", "Loss of X from LaCp2X as a radical, in the gas", "Loss of OtBu from La(OtBu)Z2 as a radical, in the gas"], "method": {"program": "The DFT code, in Gaussian basis sets, with all electrons and scalar relativity (X2C).", "structures": "Shapes, conformers and spins were searched with the learned potential OrbMol-v2. The lowest few of each spin were then relaxed in PBE0-D3(BJ), which also gave the harmonic vibrations. That used x2c-TZVPPall on C and H, and the energies' basis on other atoms.", "energies": "Single points on those structures, each with a search for lower electronic states, in x2c-TZVPPall (quadruple zeta from K on) with added diffuse functions, and with no counterpoise correction. Open shells are unrestricted, and so is a singlet where that lowers it. Each species has the spin that is lowest in ωB97M-V, which is the main method. ωB97M(2) is a double hybrid. Its second-order term can fail badly for a partly filled d shell, above all in the first row.", "CCSD(T)": "On restricted Hartree–Fock orbitals, in x2c-TZVPPall, plus MP2's change on going to x2c-QZVPPall with added diffuse functions. Hf to Hg instead have cc-pwCVTZ-PP and cc-pwCVQZ-PP, with core potentials. The valence is correlated, with any shells just under it, and the rest is frozen. It isn't extrapolated to a complete basis.", "thermal_terms": "An ideal gas at 1 bar, of rigid rotors with PBE0-D3(BJ)'s unscaled harmonic vibrations. The entropy of modes under about 100 cm⁻¹ is damped by Grimme's formula. Only one conformer counts, so entropies and free energies of floppy molecules are rough. All the methods share these terms, and the spin–orbit shift.", "charges_and_bond_orders": "Intrinsic charges and spin populations come from the DFT code's own form of intrinsic atomic orbitals, and bond orders are Wiberg–Mayer indices in similar orbitals.", "spin_orbit_coupling": "Its shift is that of self-consistent two-component PBE0, in a triple-zeta basis with spin–orbit core potentials on heavy atoms. A light degenerate radical has its first-order lowering instead, and a free F, Cl or Br atom has its hydride's shift plus that lowering (an atom's from the DFT code's built-in PBE atom)."}, "check_against_measurements": "This reaction counts as unchecked, as the check had too few cases like it. On 30 measured transition metals' bond enthalpies (nearly all to F, Cl or methyl, and none of them to Zr or Hf), ωB97M-V is off by a mean of 18 kJ/mol (4.8%), and passes the marks that were set beforehand.", "check_of_the_search": "Of 139 random reactions that were searched again, with 2.5 times the effort and other random starts, 0 of 263 species and 2 of 32 saddles came out over 4 kJ/mol lower. The largest fall in a barrier was 41 kJ/mol (13%). The reaction enthalpies moved by a mean of 0.1 kJ/mol (0.04%). That leaves out 1 whose repeat hadn't ended.", "doubts": ["Some of these results are doubtful; see the notes after them."], "products_less_reactants": {"enthalpy_at_298_K_kJ_per_mol": {"ωB97M-V": 487.2, "PBE0-D3(BJ)": 457.4, "r²SCAN-D4": 454.8, "ωB97M(2)": 480.9, "CCSD(T)": 489.5}, "its_parts_kJ_per_mol": {"ωB97M-V electronic energy": 495.7, "spin–orbit shift": -0.9, "PBE0-D3(BJ) zero-point energy": -6.3, "heating to 298 K": -1.2}, "ωB97M-V_Gibbs_energy_at_1_bar_kJ_per_mol": {"298 K": 435, "500 K": 396, "700 K": 357}, "D3(BJ)_dispersion's_part_of_PBE0's_value_kJ_per_mol": 15.4}, "the_broken_bond_in_PBE0-D3(BJ)": {"ligand": "OtBu", "distances_Å": {"La–O": 2.127}, "bond_order": 1.07, "relaxed_force_constant_N_per_m": 243, "ligand's_intrinsic_charge_e": -0.35, "ligand's_Bader_charge_e": -0.7, "electronic_energy_to_part_the_unrelaxed_fragments_kJ_per_mol": 477, "their_relaxation_afterwards_kJ_per_mol": {"the rest": -7, "the ligand": -6}}, "ceilings_on_the_rate": {"method": "A rough ceiling, as no path was searched: the equilibrium constant, times the rate at which the two products would rejoin if every collision of hard spheres 5 Å across did so, and at most kT/h. A barrier to rejoining, a change of spin or the need to line up makes the real rate lower, perhaps by powers of ten. It's the forward rate alone, in the high-pressure limit, so a small molecule at a reactor's pressure can be far slower, and a surface far faster. The rates aren't checked against measurements, and an error of 10 kJ/mol changes one 8-fold at 300 °C. The methods share their entropies, whose error can be tenfold too, and isn't in the spread.", "200 °C": {"log10_of_the_rate_per_s": {"ωB97M-V": -34.6, "PBE0-D3(BJ)": -31.3, "r²SCAN-D4": -31.0, "ωB97M(2)": -33.9, "CCSD(T)": -34.9}, "spread_across_methods_in_powers_of_ten": 3.8, "in_ωB97M-V": {"set_by": "the products' parting", "ΔH_kJ_per_mol": 485, "log10_of_the_prefactor_of_exp(−ΔH/RT)_per_s": 19.0}}, "300 °C": {"log10_of_the_rate_per_s": {"ωB97M-V": -25.1, "PBE0-D3(BJ)": -22.4, "r²SCAN-D4": -22.2, "ωB97M(2)": -24.6, "CCSD(T)": -25.3}, "spread_across_methods_in_powers_of_ten": 3.2, "in_ωB97M-V": {"set_by": "the products' parting", "ΔH_kJ_per_mol": 484, "log10_of_the_prefactor_of_exp(−ΔH/RT)_per_s": 19.0}}, "400 °C": {"log10_of_the_rate_per_s": {"ωB97M-V": -18.5, "PBE0-D3(BJ)": -16.2, "r²SCAN-D4": -16.0, "ωB97M(2)": -18.0, "CCSD(T)": -18.7}, "spread_across_methods_in_powers_of_ten": 2.7, "in_ωB97M-V": {"set_by": "the products' parting", "ΔH_kJ_per_mol": 483, "log10_of_the_prefactor_of_exp(−ΔH/RT)_per_s": 19.0}}}, "species": [{"species": "LaCp2(OtBu)", "name": "(tert-butoxo)bis(cyclopentadienyl)lanthanum", "formula": "C14H19LaO", "spin": "singlet", "starts_relaxed": {"by the learned potential": 32, "by DFT, until clearly higher": 2}, "in_PBE0-D3(BJ)": {"bonds_to_the_centre": [{"ligand": "Cp", "count": 1, "binds": "by 5 of its 5 possible donor atoms", "distances_Å": {"La–C": [2.817, 2.818, 2.82, 2.832, 2.833]}, "sum_of_those_bonds'_orders": 1.0, "ligand's_intrinsic_charge_e": -0.43}, {"ligand": "Cp", "count": 1, "binds": "by 5 of its 5 possible donor atoms", "distances_Å": {"La–C": [2.816, 2.817, 2.819, 2.821, 2.836]}, "sum_of_those_bonds'_orders": 1.0, "ligand's_intrinsic_charge_e": -0.42}, {"ligand": "OtBu", "count": 1, "distances_Å": {"La–O": 2.127}, "bond_order": 1.07, "relaxed_force_constant_N_per_m": 243, "ligand's_intrinsic_charge_e": -0.35}], "angles_degrees": {"Cp–La–Cp": [127], "Cp–La–O": [116, 117]}, "centre's_charge_e": {"intrinsic": 1.2, "Bader": 1.99}, "dipole_moment_D": 0.78, "highest_filled_level_eV": -6.33, "orbital_gap_eV": 5.08, "zero_point_energy_kJ_per_mol": 764.1, "entropy_at_298_K_J_per_mol_K": 589, "strongest_harmonic_infrared_bands_[cm⁻¹,km/mol]": [[781, 352], [787, 132], [1024, 289], [1232, 273], [3129, 98]], "atoms_Å": "La 0.000 0.000 0.000; C -1.222 2.478 0.621; C -0.225 2.327 1.600; C 1.030 2.439 0.963; C 0.807 2.671 -0.409; C -0.584 2.686 -0.622; H -2.289 2.458 0.793; H -0.390 2.169 2.656; H 1.995 2.394 1.449; H 1.568 2.806 -1.163; H -1.078 2.861 -1.568; C -0.653 -1.642 2.199; C -0.387 -2.544 1.145; C -1.420 -2.424 0.200; C -2.326 -1.445 0.668; C -1.857 -0.974 1.909; H -0.059 -1.517 3.094; H 0.455 -3.218 1.079; H -1.508 -2.987 -0.718; H -3.243 -1.143 0.181; H -2.336 -0.229 2.528; C 1.680 -0.488 -3.897; C 2.099 -1.153 -2.591; C 3.542 -0.788 -2.258; C 1.949 -2.666 -2.697; O 1.269 -0.687 -1.563; H 2.305 -0.814 -4.731; H 0.642 -0.737 -4.128; H 1.761 0.597 -3.807; H 3.639 0.295 -2.155; H 4.229 -1.124 -3.036; H 3.837 -1.251 -1.314; H 2.581 -3.076 -3.488; H 2.228 -3.137 -1.752; H 0.911 -2.925 -2.914"}}, {"species": "LaCp2", "name": "bis(cyclopentadienyl)lanthanum", "formula": "C10H10La", "spin": "doublet", "⟨S²⟩_in_ωB97M-V": 0.751, "starts_relaxed": {"by the learned potential": 32, "by DFT, until clearly higher": 2}, "in_PBE0-D3(BJ)": {"bonds_to_the_centre": [{"ligand": "Cp", "count": 1, "binds": "by 5 of its 5 possible donor atoms", "distances_Å": {"La–C": [2.745, 2.759, 2.76, 2.773, 2.783]}, "sum_of_those_bonds'_orders": 1.26, "ligand's_intrinsic_charge_e": -0.35}, {"ligand": "Cp", "count": 1, "binds": "by 5 of its 5 possible donor atoms", "distances_Å": {"La–C": [2.728, 2.752, 2.758, 2.793, 2.802]}, "sum_of_those_bonds'_orders": 1.25, "ligand's_intrinsic_charge_e": -0.35}], "angles_degrees": {"Cp–La–Cp": [129]}, "centre's_charge_e": {"intrinsic": 0.71, "Bader": 1.33}, "centre's_intrinsic_spin_population": 0.95, "dipole_moment_D": 2.79, "highest_filled_level_eV": -3.16, "orbital_gap_eV": 1.9, "zero_point_energy_kJ_per_mol": 436.6, "entropy_at_298_K_J_per_mol_K": 441, "strongest_harmonic_infrared_bands_[cm⁻¹,km/mol]": [[261, 32], [764, 126], [778, 149], [796, 33], [1033, 91]], "atoms_Å": "La 0.000 0.000 0.000; C 1.328 -2.401 0.289; C 1.629 -1.962 -1.016; C 0.455 -2.049 -1.793; C -0.576 -2.543 -0.972; C -0.040 -2.754 0.316; H 2.026 -2.481 1.109; H 2.596 -1.629 -1.365; H 0.362 -1.790 -2.837; H -1.592 -2.738 -1.283; H -0.574 -3.156 1.167; C 0.038 2.046 -1.839; C -0.129 2.722 -0.611; C 1.061 2.590 0.130; C 1.968 1.827 -0.629; C 1.338 1.495 -1.848; H -0.683 1.994 -2.641; H -1.011 3.268 -0.305; H 1.253 3.006 1.110; H 2.974 1.563 -0.339; H 1.782 0.935 -2.658"}}, {"species": "OtBu", "name": "tert-butoxyl radical", "formula": "C4H9O", "smiles": "CC(C)(C)[O]", "spin": "doublet", "⟨S²⟩_in_ωB97M-V": 0.754}], "notes_on_the_results": {"doubts": ["CCSD(T) is unsure for LaCp2, whose T1 diagnostic is 0.070."]}, "run_times": ["search over shapes, conformers and spins, with the learned potential OrbMol-v2, 3 runs (14 to 35 atoms): 17 to 380 s each on 4 vCPUs (AMD EPYC, Intel Xeon).", "PBE0-D3(BJ) relaxations and vibrations, in the DFT code, 2 runs (21 to 35 atoms): 525 to 861 s each on 16 vCPUs (AMD EPYC).", "single points in four functionals, with PBE0's charges and bond orders, in the DFT code, 2 runs (21 to 35 atoms): 377 to 407 s each on 16 vCPUs (AMD EPYC).", "PBE0-D3(BJ) relaxations and vibrations, in the DFT code (14 atoms): 50 s on 4 vCPUs (AMD EPYC).", "single points in four functionals, with PBE0's charges and bond orders, in the DFT code (14 atoms): 85 s on 4 vCPUs (AMD EPYC).", "PBE0 single points without and with spin–orbit coupling, in the DFT code (35 atoms): 47 s on 16 vCPUs (AMD EPYC).", "CCSD(T) in a triple-zeta basis, and MP2 in a quadruple-zeta one, in the DFT code (35 atoms): 113 s on one H200.", "PBE0 single points without and with spin–orbit coupling, in the DFT code (21 atoms): 123 s on 8 vCPUs (AMD EPYC).", "CCSD(T) in a triple-zeta basis, and MP2 in a quadruple-zeta one, in the DFT code (21 atoms): 235 s on one H100.", "PBE0 single points without and with spin–orbit coupling, in the DFT code (14 atoms): 50 s on 4 vCPUs (AMD EPYC).", "CCSD(T) in a triple-zeta basis, and MP2 in a quadruple-zeta one, in the DFT code (14 atoms): 158 s on 16 vCPUs (AMD EPYC).", "PBE0-D3(BJ) single points of the two unrelaxed fragments, in the DFT code (21 atoms): 52 s on 16 vCPUs (AMD EPYC)."]}